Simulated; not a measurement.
{"step": "Al(CH3CH(CH2)CH3)2F* → Al(CH3CH(CH2)CH3)2* + F*", "abbreviations": {"CH3CH(CH2)CH3": "isobutyl, C4H9"}, "face": "NiAl(110)", "about": "Part of a network of reactions for the thermal atomic layer deposition of NiAl on itself. The slab was cut from the crystal at rev-vdW-DF2's lattice (a = 2.881 Å), and is 6.2 Å thick, with its lowest 50% of atoms held and Al and Ni outermost. In rev-vdW-DF2 it had the lowest surface energy of 8 endings of 5 low-index faces that aren't polar, each in its smallest cell, at chemical potentials midway between those of the film's equilibria with its two neighbouring solids. In rev-vdW-DF2's tests of this slab with Cl, CO and an adatom, a finer k-mesh than the energies' moved an energy of adsorption by up to 0.02 eV (1.2%), a wider cell (where the site was the same) by 0.01 eV (1.1%), and more held layers by 0.04 eV (2.9%), where the percentages are of those energies' mean size.", "method": "Plane-wave PAW DFT in our DFT code. rev-vdW-DF2 made the structures and vibrations, from starts that learned potentials proposed, and r²SCAN+rVV10, optB88-vdW and RPBE are single points on those structures. optB88-vdW is close kin to rev-vdW-DF2, so their agreement shows little, and RPBE has no dispersion, so it binds large fragments too weakly. A star marks what is adsorbed. Each fragment is alone in its cell on a clean face, where a film that grows is crowded and rough. Energies are electronic, with no zero-point energy unless they say so. The slab is Al56Ni56, with its lowest 56 atoms held, in a cell of 1.64 nm² by 25 Å, with a dipole correction. Its k-mesh is 2×2 shifted for structures and 3×3 for energies, which are extrapolated from a Gaussian smearing of 0.2 eV. Each energy had a search for lower electronic states. rev-vdW-DF2's also tested for a magnet, and the other methods have spin only where it found one. Wavenumbers are with the slab held still, so by the reduced mass the stretch of a bond to one of its atoms is too low, by up to about half where that atom is much the lighter. Reactants and products are each at their lowest found, and apart, from runs that aren't among those timed here. Free molecules and solids were relaxed in rev-vdW-DF2 too, in cells and meshes of their own, and each method has one cutoff for them and the slab. Atoms count as bonded within 1.22 times the sum of their covalent radii plus 0.1 Å, and hollows of different stacking aren't told apart.", "search": "The learned potential PET-MAD began 18 scans and 40 guesses with the bonds half made, and refined the lowest, which it also tried at 24 other places. Another learned potential climbed from 32 copies of the lowest tops. DFT tried 5 of the lowest paths, and a lower one may exist. Moves between sites and conformers are taken to be faster than the step. One calculator jumped between all these structures, which is the likely cause of any warning on its trajectory's energy.", "known_errors": ["Against 15 barriers of small molecules on Ru, Rh, Ir and NiAl, derived from measurements (three are those of functionals that match molecular beams, one of them RPBE), the mean absolute error was 0.41 eV (46% of the mean size) in rev-vdW-DF2, 0.50 (55%) in r²SCAN+rVV10, 0.35 (39%) in optB88-vdW and 0.16 (18%) in RPBE. On average rev-vdW-DF2 put the 7 from the gas 0.56 eV (77%) too low, the 5 splittings on the surface 0.29 eV (31%) too low and the 3 recombinations 0.28 eV (22%) too high. In rev-vdW-DF2, 29 differences between them of over 0.2 eV (0.87 on average) were 58% off, and 86% had the right sign. So rev-vdW-DF2 missed our pass mark (0.2 eV and 25%, with differences under 50% off and 85% right in sign). RPBE met it. Trends between faces are barely tested. No measured case had a halogen, a precursor or a large ligand, or was on Mo or a silicide.", "In all 26 whole reactions that were checked against tabulated enthalpies (of metal halides, carbonyls and RuO₄), all four methods put the way from the gaseous precursor to the film too far uphill, by a mean 1.6 to 1.9 eV a molecule (47% to 57% of the mean size). Their spread doesn't show this error, and how it's shared among the steps is unknown.", "A random 162 steps were searched again on PET-MAD alone, about three times as hard and from another seed. In rev-vdW-DF2 its top was over 0.1 eV lower (about 14% of a typical barrier) in 24, and that much higher in 11. Only 10 of the lower ones were converged saddles that lead to the products, and those were at most 0.5 eV lower.", "As a test of the program alone, VASP made r²SCAN+rVV10 single points on the same structures for 1099 steps of smaller fragments without spin. Its barriers differed from our DFT code's by a mean 0.004 eV (0.6% of their mean size), and by at most 0.03."], "outcome": "In DFT a rough band between a minimum of the reactants and one of the products showed no saddle above both, so the top is the highest minimum on it.", "top_above_the_reactants_eV": {"rev-vdW-DF2": 0.56, "r²SCAN+rVV10": 0.64, "optB88-vdW": 0.59, "RPBE": 0.33, "range": "0.31 eV, 58% of their mean size (0.08 eV without RPBE)"}, "top_above_the_free_molecule_eV": {"rev-vdW-DF2": -1.17, "r²SCAN+rVV10": -1.28, "optB88-vdW": -1.29, "RPBE": 0.16, "range": "1.45 eV, 149% of their mean size (0.12 eV without RPBE)", "signs": "differ, but only by RPBE's"}, "reaction_energy_eV": {"rev-vdW-DF2": 0.63, "r²SCAN+rVV10": 0.71, "optB88-vdW": 0.64, "RPBE": 0.46, "range": "0.25 eV, 41% of their mean size (0.08 eV without RPBE)", "signs": "agree"}, "rates": {"about": "By transition-state theory, at kT/h over the highest in free energy of the top and the two sides, with no tunnelling, diffusion or count of equivalent paths. Where two fragments meet, a constant is per site, and is to be multiplied by both coverages. The adsorbate's atoms vibrate harmonically on a rigid slab, with imaginary modes and those under 50 cm⁻¹ raised to that, which understates the entropy of what is loosely bound.", "°C": [200, 300, 400], "forward": {"rev-vdW-DF2_zero_point_change_to_the_top_eV": -0.01, "rev-vdW-DF2_prefactor_over_the_top_at_300_°C_per_s": "1.4e+14", "log10_rate_constant_per_s": {"rev-vdW-DF2": [7.5, 8.8, 9.7], "r²SCAN+rVV10": [6.6, 8.1, 9.1], "optB88-vdW": [7.4, 8.7, 9.6], "RPBE": [9.3, 10.3, 11.0], "range": [2.7, 2.2, 1.9], "range_without_RPBE": [0.9, 0.7, 0.6]}}, "backward": "In every method its free energy only falls, so it's at the theory's ceiling of kT/h, about 1e13 per s.", "from_the_gas": {"about": "Of an ideal gas that is trapped at every collision, and then either leaves or takes this step, on 15 sites a nm².", "collisions_per_site_and_s_at_10_Pa": [6400.0, 5800.0, 5300.0], "log10_chance_per_collision": {"rev-vdW-DF2": [0.0, 0.0, 0.0], "r²SCAN+rVV10": [0.0, 0.0, 0.0], "optB88-vdW": [0.0, 0.0, 0.0], "RPBE": [-7.9, -7.2, -6.6], "range": [7.9, 7.2, 6.6], "range_without_RPBE": [0.0, 0.0, 0.0]}}}, "in_rev-vdW-DF2": {"apart": {"Al(CH3CH(CH2)CH3)2F*": "Al to 1 Al and 1 Ni; F to 1 Al", "Al(CH3CH(CH2)CH3)2*": "Al to 2 Al and 2 Ni", "F*": "F to 1 Al"}, "along_the_path": {"before": {"eV_against_the_top_on_the_structures_mesh": -0.56, "parting_Al1–F28_Å": 1.87, "bonded": "Al to 1 Al and 1 Ni; F to 1 Al"}, "top": {"eV_against_the_top_on_the_structures_mesh": 0.0, "parting_Al1–F28_Å": 3.37, "bonded": "Al to 2 Al and 2 Ni; F to 1 Al"}, "after": {"eV_against_the_top_on_the_structures_mesh": 0.0, "parting_Al1–F28_Å": 3.37, "bonded": "Al to 2 Al and 2 Ni; F to 1 Al"}}, "at_the_top": {"bonds_to_the_slab_Å": {"Al1–Ni(s)": [2.53, 2.63], "Al1–Al(s)": [2.89, 2.94], "F28–Al(s)": [1.71]}, "own_bonds_Å": {"Al1–C2": 2.01, "C2–C5": 1.53, "C5–C7": 1.53, "C5–C11": 1.53, "Al1–C15": 2.01, "C15–C18": 1.53, "C18–C20": 1.53, "C18–C24": 1.53}, "bader_charge_e": -0.44, "bader_charges_e": {"Al1": 1.89, "C2": -0.67, "C5": 0.08, "C7": 0.02, "C11": 0.02, "C15": -0.67, "C18": 0.08, "C20": 0.01, "C24": 0.02, "F28": -0.89}, "work_function_eV": {"clean": 4.87, "with_it": 4.8}, "d_band_centre_of_the_bonded_atoms_when_clean_eV": -1.54, "largest_move_of_a_slab_atom_Å": 0.31, "wavenumbers_cm-1": "30 35 37 49 56 60 62 74 88 100 109 124 163 192 201 239 240 260 264 309 340 369 381 412 416 535 570 589 629 669 797 799 890 892 926 931 939 940 966 982 1036 1044 1132 1135 1153 1155 1173 1175 1265 1267 1276 1278 1345 1348 1361 1367 1374 1382 1426 1430 1435 1436 1446 1448 1449 1455 2717 2726 2874 2878 2909 2914 2919 2921 2925 2927 2970 2984 2988 2989 2991 2992 2995 2997", "structure_Å": "Al1 0.00 0.00 1.99; C2 -1.31 1.12 3.03; H3 -0.76 1.31 3.98; H4 -1.45 2.13 2.59; C5 -2.67 0.48 3.34; H6 -3.18 0.28 2.37; C7 -2.53 -0.86 4.05; H8 -3.51 -1.30 4.29; H9 -1.98 -1.59 3.43; H10 -1.97 -0.75 5.00; C11 -3.58 1.44 4.12; H12 -3.14 1.70 5.09; H13 -4.57 0.99 4.30; H14 -3.73 2.37 3.55; C15 1.21 -1.15 3.10; H16 1.30 -2.18 2.69; H17 0.67 -1.27 4.07; C18 2.61 -0.59 3.38; H19 3.11 -0.41 2.40; C20 2.55 0.76 4.10; H21 3.56 1.16 4.28; H22 2.00 1.52 3.51; H23 2.05 0.65 5.07; C24 3.50 -1.59 4.13; H25 4.51 -1.19 4.28; H26 3.07 -1.81 5.12; H27 3.58 -2.54 3.58; F28 1.08 3.19 2.01; Al(s) 1.14 -1.80 -0.04; Al(s) -1.28 1.59 -0.06; Ni(s) 1.05 0.68 -0.21; Ni(s) -1.19 -0.91 -0.17; Al(s) 1.11 3.20 0.31"}}, "notes": ["Whatever has over nine atoms other than H is in a wider cell than the rest. Each energy is taken against its own cell's clean slab.", "No barrier was sought between the gas and its adsorbed state.", "In rev-vdW-DF2, r²SCAN+rVV10, optB88-vdW, RPBE the top lies below the reactants or the products, so the barrier is only the rise to the higher of those."], "run_times": ["a search for a fragment's poses with the learned potential PET-MAD (140 atoms): 923 s on 16 vCPUs (AMD EPYC).", "a search for a step's saddles with the learned potential PET-MAD (140 atoms): 2,898 s on 16 vCPUs (AMD EPYC).", "rev-vdW-DF2 search for a saddle and its ends in our DFT code, with the learned potential PET-MAD choosing the steps, 2 runs (140 atoms): 2,608 to 3,586 s each on 16 vCPUs (AMD EPYC, Intel Xeon).", "rev-vdW-DF2 relaxation of a slab in our DFT code (112 atoms): 39 s on 16 vCPUs (AMD EPYC).", "rev-vdW-DF2 single point on a slab in our DFT code, with a search for lower electronic states, 3 runs (112 to 140 atoms): 30 to 358 s each on 16 vCPUs (AMD EPYC).", "r²SCAN+rVV10 single point on a slab in our DFT code, with a search for lower electronic states, 2 runs (112 to 140 atoms): 181 to 913 s each on 16 vCPUs (AMD EPYC, Intel Xeon).", "optB88-vdW single point on a slab in our DFT code, with a search for lower electronic states, 2 runs (112 to 140 atoms): 49 to 247 s each on 16 vCPUs (AMD EPYC, Intel Xeon).", "RPBE single point on a slab in our DFT code, with a search for lower electronic states, 2 runs (112 to 140 atoms): 39 to 126 s each on 16 vCPUs (AMD EPYC).", "searches for saddles and their ends with a learned potential, and not DFT (140 atoms): 32 s on one shared H100.", "rev-vdW-DF2 force constants of an adsorbate by finite differences in our DFT code, 5 runs (140 atoms): 923 to 3,063 s each on 16 vCPUs (AMD EPYC, Intel Xeon)."]}